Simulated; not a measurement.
{"formula": "C14H8Mn2N12W", "space_group": "P-1", "property": "orbital make-up of the electronic states", "method": {"name": "r²SCAN+rVV10, with Löwdin's projections of the states", "program": "our DFT code", "known_error": "In our tests on 61 crystals, our DFT code and VASP agreed within 0.05 eV on a centre and 1 point on a share nine times in ten, but another choice of orbitals often changes a share by 10 to 60% of itself, and typically moves a centre by 0.1 eV, or by 0.3 for an early metal's d and 0.7 for a metal's p."}, "notes": ["Our DFT code projects the states on free atoms' orbitals, made orthogonal by Löwdin's method, and our own script averages over energy, so counts and shares are approximate.", "A shell's centre is the mean energy of the middle 80% of its filled states, over all its element's atoms, and its marks are the means around their 10% and 90% points. Its count includes its share of the bonds, so a formally empty shell has one too.", "Energies are from the valence-band top, and states are counted down to −12 eV. A shell may have gaps between its marks, so its centre is a mean and needn't be a level. Weight in a distant band can pull a mark far out, and the centre too.", "The shares of the highest filled and the lowest empty state are means over any states that are degenerate with them. Those within 0.3 eV can differ, since a flatter band nearby can outweigh that state.", "The rest of the states lies in shells that aren't named, such as most elements' outer s, or in no orbital, as between the atoms. Most metals' empty p shells aren't projected on, so their neighbours' counts and shares take in part of that weight.", "These states are calculated without spin–orbit coupling, which would split W 5d.", "The remaining notes are on the crystal's structure and ground state.", "Without a U, the gap in r²SCAN+rVV10 of a compound with moments on an open d shell can be several times too narrow.", "r²SCAN+rVV10 can choose the wrong magnetic order, or give one to a crystal that really has none."], "caution": "Some of these results are doubtful; see the notes after them.", "structure": {"cell": {"a": 9.721, "b": 9.786, "c": 10.752, "alpha": 95.15, "beta": 104.42, "gamma": 102.39}, "sites": [["Mn", "2i", 0.1142, 0.2339, 0.4719], ["Mn", "2i", 0.347, 0.7161, 0.1969], ["W", "2i", 0.4263, 0.7346, 0.7127], ["C", "2i", 0.0128, 0.6204, 0.1958], ["C", "2i", 0.0317, 0.6819, 0.0111], ["C", "2i", 0.0587, 0.9697, 0.2492], ["C", "2i", 0.0708, 0.9334, 0.3707], ["C", "2i", 0.1265, 0.3987, 0.8813], ["C", "2i", 0.1604, 0.1207, 0.7312], ["C", "2i", 0.2102, 0.7725, 0.6766], ["C", "2i", 0.2738, 0.5369, 0.6325], ["C", "2i", 0.3723, 0.7267, 0.8944], ["C", "2i", 0.3765, 0.1665, 0.1362], ["C", "2i", 0.3565, 0.7326, 0.5063], ["C", "2i", 0.3984, 0.2506, 0.3732], ["C", "2i", 0.4789, 0.4373, 0.2315], ["C", "2i", 0.4694, 0.9603, 0.7233], ["N", "2i", 0.0676, 0.1232, 0.6182], ["N", "2i", 0.0877, 0.0649, 0.8126], ["N", "2i", 0.0896, 0.7816, 0.6485], ["N", "2i", 0.111, 0.6705, 0.1275], ["N", "2i", 0.1119, 0.3592, 0.9974], ["N", "2i", 0.1865, 0.4327, 0.582], ["N", "2i", 0.2663, 0.1093, 0.0611], ["N", "2i", 0.2969, 0.2395, 0.4137], ["N", "2i", 0.3524, 0.7259, 0.9966], ["N", "2i", 0.3228, 0.7253, 0.3939], ["N", "2i", 0.4262, 0.531, 0.2054], ["N", "2i", 0.4964, 0.9166, 0.2615], ["H", "2i", 0.049, 0.6026, 0.2948], ["H", "2i", 0.0745, 0.7172, 0.933], ["H", "2i", 0.1399, 0.0143, 0.2022], ["H", "2i", 0.1389, 0.0604, 0.9079], ["H", "2i", 0.1682, 0.9389, 0.4474], ["H", "2i", 0.1956, 0.3598, 0.0752], ["H", "2i", 0.2321, 0.4369, 0.8653], ["H", "2i", 0.2782, 0.1555, 0.7555]], "relaxed_in": "r²SCAN+rVV10", "starting_structure": "a measured one from the Crystallography Open Database"}, "values": {"filled_shells": {"Mn 3d": {"electrons_per_atom": 5.2, "centre_eV": -2.24, "lower_mark_eV": -5.4, "upper_mark_eV": -0.6}, "W 5d": {"electrons_per_atom": 4.7, "centre_eV": -4.56, "lower_mark_eV": -7.7, "upper_mark_eV": -0.2}, "C 2p": {"electrons_per_atom": 2.6, "centre_eV": -5.24, "lower_mark_eV": -9.4, "upper_mark_eV": -2.0}, "N 2p": {"electrons_per_atom": 3.7, "centre_eV": -4.86, "lower_mark_eV": -9.0, "upper_mark_eV": -2.7}, "H 1s": {"electrons_per_atom": 0.6, "centre_eV": -7.87, "lower_mark_eV": -11.2, "upper_mark_eV": -5.6}}, "shares_within_0.3_eV_of_the_valence_band_top_percent": {"W 5d": 34, "N 2p": 29, "Mn 3d": 28, "C 2p": 3, "the rest": 6}, "shares_within_0.3_eV_of_the_conduction_band_bottom_percent": {"C 2p": 28, "N 2p": 25, "Mn 3d": 25, "W 5d": 6, "H 1s": 1, "the rest": 15}, "shares_of_the_highest_filled_state_percent": {"Mn 3d": 62, "N 2p": 18, "C 2p": 4, "W 5d": 3, "the rest": 13}, "shares_of_the_lowest_empty_state_percent": {"C 2p": 30, "N 2p": 25, "Mn 3d": 22, "W 5d": 7, "H 1s": 1, "the rest": 16}}, "ground_state": {"method": "r²SCAN+rVV10", "program": "our DFT code", "energy_above_hull_meV_per_atom": 292, "magnetic_order": "antiferromagnetic"}, "notes_on_the_results": {"notes": ["What a shell has below the lowest energy that is counted, as in the 2s bands of N, O and F, is left out, so its count can be short. That limit may run through a band here, so the marks and centres of H 1s may depend on it.", "The remaining notes are on the crystal's structure and ground state.", "The crystal's relaxation moved far from the starting structure."]}, "run_times": {"this_property": ["Our DFT code, r²SCAN+rVV10 single point with density of states (74 atoms, 3×3×3 k-mesh, 6×6×6 k-mesh for the density of states, spin-polarised): 26 min on 16 vCPUs (Intel Xeon)."]}}